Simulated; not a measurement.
{"formula": "Sr2YCu4O8", "space_group": "Cmmm", "property": "relaxed structure and formation energy", "method": {"name": "r²SCAN", "program": "dft", "known_error": "On oxides and halides in our tests, it missed measured formation enthalpies by 0.07 eV per atom and volumes by 1% on average. Its competing phases and elements may have used any of our builds. Put on one zero, their energies agreed within 0.13 meV per atom in nine of ten, but about one magnetic run in fifty ended in another state."}, "notes": ["A learned potential took the relaxation's first steps, and DFT finished it. No distortion of lower symmetry was looked for, except any that an order of spins or orbitals brings, so the crystal may be unstable against one.", "The hull is built from a list of measured and predicted phases of these elements, in the same method. Most of those were relaxed by a learned potential and then loosely by DFT, which in a few left the potential's cell as it was.", "In our tests the cohesive energies of 22 transition metals missed by 0.4 eV per atom on average, and a compound carries its elements' errors in proportion.", "The states at the Fermi level are averaged over about 0.1 eV.", "A label such as Cu1 counts that element's sites, in the structure's order.", "The formation energy is relative to fcc Sr (ferromagnetic in r²SCAN, unlike the real metal; the moments lower that metal by about 8 meV per Sr atom), hcp Y (ferromagnetic in r²SCAN, unlike the real metal; the moments lower that metal by about 40 meV per Y atom), fcc Cu and O₂ molecules.", "Our list of phases has no other structure of this formula, so none was compared.", "Without a U, r²SCAN can turn an insulating oxide or halide with moments into a metal.", "r²SCAN can give a metal moments that are too large, or that the real one lacks, and can choose the wrong order."], "values": {"formation_energy_eV_per_atom": -1.908, "energy_above_hull_meV_per_atom": 19, "cohesive_energy_eV_per_atom": 4.98, "band_gap_eV": 0.0, "states_at_fermi_level_per_eV_per_atom": 0.17, "unenhanced_sommerfeld_coefficient_mJ_per_K2_per_mol_of_atoms": 0.39, "density_g_per_cm3": 5.66, "volume_Å3_per_atom": 12.65, "magnetic_order": "antiferromagnetic", "kind_of_order_is_decided_in_this_method": true, "net_moment_μB_per_formula_unit": 0.0, "dimensions_of_bonding": 3, "is_polar": false, "nearest_neighbours_Å": {"Cu–O": 1.81, "Y–O": 2.37, "Sr–O": 2.69}, "neighbours": {"Sr": "10 O at 2.69 to 2.87 Å", "Y": "8 O (4 at 2.37 and 4 at 2.39 Å) [YO₈ cube]", "Cu1": "4 O (1 at 1.81, 1 at 1.88 and 2 at 1.92 Å) [CuO₄ square]", "Cu2": "5 O (2 at 1.89, 2 at 1.93 and 1 at 2.14 Å) [CuO₅ square pyramid]", "O1 and O2": "2 Cu at 1.89 to 1.93 Å (165 to 168° apart), 2 Y at 2.37 to 2.39 Å and 2 Sr at 2.82 to 2.87 Å", "O3": "3 Cu (1 at 1.88 and 2 at 1.92 Å) and 2 Sr at 2.84 Å", "O4": "2 Cu at 1.81 and 2.14 Å (180° apart) and 4 Sr at 2.69 Å"}, "shortest_distances_of_other_pairs_Å": {"Cu–Cu": 2.74, "Y–Cu": 3.16, "Sr–Cu": 3.29, "Sr–Y": 3.57, "Sr–Sr": 3.74, "Y–Y": 3.74}, "lowest_mixture_of_other_formulas": [{"formula": "SrCuO2", "space_group": "Cmcm", "share_of_atoms": 0.533, "formation_energy_eV_per_atom": -1.941, "structure_is_from": "the Materials Project"}, {"formula": "YCu2O4", "space_group": "C2/c", "share_of_atoms": 0.467, "formation_energy_eV_per_atom": -1.91, "structure_is_from": "the Materials Project"}], "energy_above_that_mixture_meV_per_atom": 19}, "structure": {"cell": {"a": 3.838, "b": 26.408, "c": 3.743}, "sites": [["Sr", "4i", 0, 0.1351, 0], ["Y", "2a", 0, 0, 0], ["Cu", "4j", 0, 0.2871, 0.5], ["Cu", "4j", 0, 0.4368, 0.5], ["O", "4i", 0, 0.4459, 0], ["O", "4j", 0, 0.0553, 0.5], ["O", "4j", 0, 0.2158, 0.5], ["O", "4j", 0, 0.3558, 0.5]], "relaxed_in": "r²SCAN", "before_relaxation": {"source": "a calculated one, made by putting other elements into a structure from the Materials Project or the Crystallography Open Database and relaxing it with the learned potential PET-OMat", "space_group": "Cmmm", "cell": {"a": 3.892, "b": 26.731, "c": 3.751}, "sites": [["Sr", "4i", 0, 0.1364, 0], ["Y", "2a", 0, 0, 0], ["Cu", "4j", 0, 0.287, 0.5], ["Cu", "4j", 0, 0.436, 0.5], ["O", "4i", 0, 0.4472, 0], ["O", "4j", 0, 0.0549, 0.5], ["O", "4j", 0, 0.2159, 0.5], ["O", "4j", 0, 0.356, 0.5]]}}, "notes_on_the_results": {"notes": ["Through its 10 O, Sr shares faces with 4 Sr, 1 Y and 4 Cu, edges with 4 Cu, and corners with 4 Sr, 4 Y and 2 Cu. Through its 8 O, Y shares faces with 2 Sr, edges with 4 Y and 8 Cu, and corners with 8 Sr. Through its 4 O, Cu1 shares edges with 4 Sr and 2 Cu, and corners with 2 Sr and 3 Cu (Cu–O–Cu 176 to 180°). Through its 5 O, Cu2 shares faces with 4 Sr, edges with 4 Y, and corners with 5 Cu (Cu–O–Cu 165 to 180°)."]}, "run_times": {"relaxation_and_ground_state": ["The learned potential PET-MAD, first guess at the structure, which DFT may not use (15 atoms): 14 s on 4 vCPUs (AMD EPYC).", "r²SCAN single point, 10 runs (15 atoms): from 14 s (140 k-points, light settings) to 38 s (140 k-points, spin-polarised, light settings) on 4 vCPUs (AMD EPYC), summing to 4.0 min.", "r²SCAN single point, 9 runs: from 14 s (15 atoms, 484 k-points) to 52 s (30 atoms, 242 k-points, spin-polarised) on 16 vCPUs, summing to 4.0 min.", "r²SCAN relaxation, 3 runs: from 13 s (15 atoms, 196 k-points, 5 steps) to 55 s (30 atoms, 120 k-points, spin-polarised, 5 steps) on 16 vCPUs (AMD EPYC), summing to 87 s.", "r²SCAN single point with band energies (30 atoms, 242 k-points, bands at 164 k-points, spin-polarised): 1.7 min on 16 vCPUs (AMD EPYC).", "Together these used 2.2 vCPU-hours."]}}